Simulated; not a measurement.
{"formula": "Hf4GaC2Sb", "space_group": "P-6m2", "property": "electric field gradients and quadrupole couplings", "method": {"name": "r²SCAN", "program": "dft", "known_error": "In our tests on 74 crystals, 83 quadrupole couplings of various elements lay typically 10% from the measured ones, and within 25% four times in five, though small ones can be far off."}, "notes": ["The gradients are for atoms at rest. Vzz is the tensor's principal value of largest size. A coupling is the size of eQVzz/h, for the isotope's tabulated quadrupole moment Q (Stone, IAEA, INDC(NDS)-0833, 2021). A site's number counts its element's sites in the structure's order.", "Spin–orbit coupling is left out, which can move the gradients at and beside Hf and Sb. In our tests it moved some heavy elements' by next to nothing, and Bi's in Bi₂Se₃ by over half."], "caution": "Some of these results are doubtful; see the notes after them.", "values": {"sites": {"Hf1": {"Vzz_1e21_V_per_m2": 8.55, "asymmetry": 0.0, "isotope": "177Hf", "quadrupole_coupling_size_MHz": 697, "highest_NQR_line_MHz": 149}, "Hf2": {"Vzz_1e21_V_per_m2": 6.8, "asymmetry": 0.0, "isotope": "177Hf", "quadrupole_coupling_size_MHz": 554, "highest_NQR_line_MHz": 119}, "Ga": {"Vzz_1e21_V_per_m2": -17.0, "asymmetry": 0.0, "isotope": "69Ga", "quadrupole_coupling_size_MHz": 70.3, "highest_NQR_line_MHz": 35.1}, "C": {"Vzz_1e21_V_per_m2": 0.16, "asymmetry": 0.0}, "Sb": {"Vzz_1e21_V_per_m2": -19.4, "asymmetry": 0.0, "Vzz_axis": "along c", "isotope": "121Sb", "quadrupole_coupling_size_MHz": 255, "highest_NQR_line_MHz": 76.4}}}, "structure": {"cell": {"a": 3.336, "c": 13.896}, "sites": [["Hf", "2g", 0, 0, 0.3354], ["Hf", "2h", "1/3", "2/3", 0.1591], ["Ga", "1a", 0, 0, 0], ["C", "2i", "2/3", "1/3", 0.2476], ["Sb", "1d", "1/3", "2/3", 0.5]], "relaxed_in": "r²SCAN", "starting_structure": "a calculated one from the Open Quantum Materials Database"}, "ground_state": {"method": "r²SCAN", "program": "dft", "energy_above_hull_meV_per_atom": 47, "magnetic_order": "none"}, "notes_on_the_results": {"notes": ["By Löwdin's projections, Sb's p orbital along the axis of Vzz holds 1.31 electrons, and the two across it 1.11 each on average. These counts move charge from anions to cations, so they compare only between sites with like neighbours, and to about 0.03 electron. In our tests such counts followed large changes of a gradient, but not always those of about 10%.", "At Hf1, Hf2, Ga and C, a coarser mesh of k-points may change the gradient by up to a quarter, or by 0.04 × 10²¹ V/m² where it is small."]}, "run_times": {"this_property": ["r²SCAN single point with electric field gradients (8 atoms, 3,456 k-points): 25 s on 16 vCPUs (AMD EPYC).", "r²SCAN single point with electric field gradients (8 atoms, 1,805 k-points): 46 s on 4 vCPUs (AMD EPYC).", "r²SCAN single point (8 atoms, 900 k-points): 45 s on 4 vCPUs (AMD EPYC).", "Together these used 13 vCPU-minutes."]}}